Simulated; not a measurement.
{"formula": "Y3AuS6", "space_group": "P-1", "property": "effective masses", "method": {"name": "r²SCAN without spin–orbit coupling or phonons, as the bare bands' conductivity masses, averaged over each edge's carriers at 300 K", "program": "The DFT code and BoltzTraP2 26.3.1", "known_error": "In our tests against HSE06 with spin–orbit coupling, r²SCAN's mean masses were 8% off for the electrons of 12 semiconductors and 13% off for the holes of nine, which were mostly too light."}, "notes": ["A carrier's mass is the harmonic mean over directions.", "The distance to the next band is the least at one k-point, among the states within 0.1 eV of the edge.", "Spin–orbit coupling on its heavy atoms can change the masses markedly.", "Coordinates of k are in the reciprocal axes of the conventional cell."], "values": {"electron_mass_mₑ": 0.81, "electron_masses_by_direction_mₑ": {"at 10° from c": 0.49, "at 11° from b": 0.66, "at 14° from the normal to the bc plane": 7.1}, "electron_density_of_states_mass_mₑ": 1.4, "effective_density_of_conduction_states_at_300_K_per_cm3": 4.1e+19, "conduction_bottom_at": "zone-boundary point k = (0, 0.5, 0)", "distance_to_the_next_conduction_band_eV": 2.08, "hole_mass_mₑ": 0.8, "hole_masses_by_direction_mₑ": {"at 5° from b": 0.3, "at 15° from a": 2.7, "at 10° from the normal to the ab plane": 12}, "hole_density_of_states_mass_mₑ": 2.5, "effective_density_of_valence_states_at_300_K_per_cm3": 1e+20, "valence_top_at": "Γ", "distance_to_the_next_valence_band_eV": 0.02}, "structure": {"cell": {"a": 4.182, "b": 6.691, "c": 8.486, "alpha": 88.7, "beta": 77.9, "gamma": 84.34}, "sites": [["Y", "1a", 0, 0, 0], ["Y", "2i", 0.3682, 0.5468, 0.2701], ["Au", "1b", 0, 0, 0.5], ["S", "2i", 0.1565, 0.6773, 0.5981], ["S", "2i", 0.172, 0.1694, 0.7052], ["S", "2i", 0.4436, 0.2635, 0.0324]], "relaxed_in": "r²SCAN", "starting_structure": "a calculated one from the Open Quantum Materials Database"}, "ground_state": {"method": "r²SCAN", "program": "dft", "energy_above_hull_meV_per_atom": 66, "magnetic_order": "none"}, "notes_on_the_results": {"notes": ["The remaining notes are on the crystal's structure and ground state.", "At its size, the gap in r²SCAN is typically 20 to 40% too narrow, by our tests, and can be under half the real one."]}, "run_times": {"this_property": ["r²SCAN single point with band energies, 5 runs (10 atoms, 108 k-points): from 10 s (bands at 110 k-points) to 13 s (bands at 320 k-points) on 16 vCPUs (AMD EPYC), summing to 56 s.", "BoltzTraP2, band interpolation and Boltzmann transport (10 atoms, 4 bands, 637 irreducible k-points): 11 s on 4 vCPUs (AMD EPYC).", "Together these used 16 vCPU-minutes."]}}